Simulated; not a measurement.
{"case": "S in place of As at the interface of Pd(001) on GaAs(001)", "method": "The results below are calculated by density functional theory, and not measured. Each follows the name of its functional. The learned potential PET-MAD relaxed 64 starting structures. From its lowest and displacements of the best, r²SCAN in our DFT code (PAW, 500 eV, Gaussian smearing of 0.1 eV) relaxed 13 to 0.02 eV/Å on a shifted 3×3 k-mesh, and gave the listed sites' values on 5×5. The slab has a dipole correction. Its two ends are held, at the distance that PET-MAD's relaxation or else the clean cell gave, unless r²SCAN's stress across it was over 0.3 GPa and so reset that. HSE06, also in our DFT code, ran on the whole cell at r²SCAN's structures. Its value is its difference from r²SCAN on 2×2, added to r²SCAN's. Taking that on 2×2 with another shift instead moves the energies and shifts that are given by up to 0.04 eV. For 3 of HSE06's sites our DFT code warned that a state with a gap or unpaired electrons might lie lower, which wasn't pursued. Band edges are the bulk crystal's in the same functional, placed in the cell by the potential at its atoms. For the lower density, only each region's lowest site, and any undistorted rival of a distorted one, were relaxed again by r²SCAN in a wider cell, with spin where they had it and values on 3×3. The meshes leave a change of under about 0.03 eV between the densities unresolved. A site has spin only where a moment is given. Nothing has spin–orbit coupling.", "check_against_measurements": "Too few measurements were found to check this method on compounds: r²SCAN missed 5 measured shifts of the barrier, all but one by hydrogen at an unknown density, by 0.06 eV (root mean square), against 0.14 eV for guessing no change. At contacts on Si and Ge the same method failed its checks of both segregation energies and shifts. No measurement tested a segregation or partition energy at a contact on a compound, which site is lowest, the barriers themselves, or any value in HSE06 or at the lower density.", "numerical_checks": "In 24 cases at contacts, r²SCAN single points in VASP came within 0.08 eV of our DFT code's for one segregation energy each and any shift, and a finer k-mesh moved those by up to 0.04 eV. A longer search found no lower site for that energy but for a form of Se in Si that only a dense sheet can take. A slab thinner by a fifth moved four dopants' energies at one contact by up to 0.07 eV from the semiconductor's interior and 0.13 eV from the metal's.", "limits": "This is one ordered interface at 0 K, with one dopant atom in each cell. It has no steps, dislocations, vacancies, clusters or second phases, which can dominate a real sample, and nothing tests whether so much of the dopant would dissolve.", "interface": "Calculated figures here are r²SCAN's, unless another method is named. Pd (fcc, space group Fm-3m, with a = 3.91 Å before straining) is laid with its (001) face on GaAs(001), and its [1 0 0] direction along the semiconductor's [1 1 0]. The semiconductor has r²SCAN's own lattice, and the contact is strained to fit it, by +2.5% both along that direction and across it. This orientation was picked because it fits a small cell, and needn't be the one in which a real film grows. The GaAs ends in a plane of 4 Ga. The next plane has 8 Pd, and the one over it 8 Pd. The bonds from the semiconductor to the contact, up to 1.2 times the sum of the covalent radii, are 16 Ga–Pd of 2.49 to 2.51 Å and 2 As–Pd of 2.73 Å. The slab has 30 Å of the semiconductor under 15 Å of the contact. The contact's far face is held on the strained crystal's sites, and is bare. The clean slab is calculated without spin, though r²SCAN would give the contact moments of up to 0.5 μB an atom, which the real metal lacks. Hydrogen closes 6 of the 8 bonds of the semiconductor's far face, and lone pairs fill the rest. The learned potential PET-MAD searched over where each crystal ends and how the two lie, with single atoms of Pd added or removed, and r²SCAN relaxed 3 of its lowest structures. The lowest that stayed abrupt was taken, with chemical potentials in the middle of their range. Short anneals with that potential then found no lower arrangement of the same atoms. The search may have missed a lower structure, and kept only abrupt ones, so any mixing or further reaction of the two crystals is left out. The structure wasn't compared with a measured one.", "definitions": "The segregation energy is that of the cell with S on the lowest site found at the interface, less that with it on the lowest found in one side's interior, both in place of As. It is negative where the dopant prefers the interface, which reaches from about 5.2 Å under the boundary to 3.6 Å over it. The boundary is the height at which GaAs, below, meets Pd. The energies in sites count from that lowest site at the interface. Every cell is neutral and has one dopant, so in an interior too the dopants form a sheet. Its carriers can pass to the other side, 1 to 2 nm away, so that reference isn't a bulk crystal's at a set Fermi level. The shift is the doped cell's barrier for electrons less the clean cell's, from the electrostatic potential at the deep atoms of each side, so that it includes any band bending in the first 1 to 2 nm. The barrier for holes changes by as much the other way. A barrier lies between the Fermi level and a band edge of bulk GaAs, and is negative where the Fermi level is in that band. It wasn't tried in place of Ga or Pd or as an interstitial, where it may lie lower.", "warnings": ["HSE06 had a coarse k-mesh here, on which other contacts' shifts were up to about 0.1 eV off.", "Inside GaAs the dopant trades some charge with Pd, which lowers that reference by an amount that depends on its depth and density.", "Some of these results are doubtful; see the notes after them."], "dopant_density_in_1e14_per_cm2": 1.56, "segregation_energy_eV": {"from the interior of GaAs": {"r2SCAN": -1.14, "HSE06": -1.21}}, "electron_barrier_shift_eV": {"r2SCAN": -0.18, "HSE06": -0.25}, "lowest_site_at_the_interface": {"relaxed_in": "r2SCAN", "place": "the second atomic layer of GaAs", "sort": "in place of As", "height_over_the_boundary_A": -2.5, "neighbours": "4 Ga at 2.39 to 2.55 Å", "replaces_atom": 101}, "barriers_eV": {"r2SCAN": {"clean": {"for electrons": 0.55, "for holes": 0.41}, "doped": {"for electrons": 0.37, "for holes": 0.59}}, "HSE06": {"clean": {"for electrons": 0.79, "for holes": 0.56}, "doped": {"for electrons": 0.54, "for holes": 0.81}}}, "at_a_lower_density_in_r2SCAN": {"dopant_density_in_1e14_per_cm2": 0.78, "segregation_energy_eV": {"from the interior of GaAs": -0.99}, "electron_barrier_shift_eV": -0.09, "neighbours_at_the_interface": "4 Ga at 2.37 to 2.52 Å"}, "sites": [{"relaxed_in": "r2SCAN", "place": "the interior of GaAs", "sort": "in place of As", "height_over_the_boundary_A": -16.4, "neighbours": "4 Ga at 2.48 Å", "replaces_atom": 38, "counts_as_the_interface": false, "energy_eV": {"r2SCAN": 1.14, "HSE06": 1.21}, "raises_the_upper_ends_levels_against_the_lowers_by_eV": {"r2SCAN": 1.11}}, {"relaxed_in": "r2SCAN", "place": "the eighth atomic layer of GaAs", "sort": "in place of As", "height_over_the_boundary_A": -10.7, "neighbours": "4 Ga at 2.46 to 2.52 Å", "replaces_atom": 42, "counts_as_the_interface": false, "energy_eV": {"r2SCAN": 0.93}, "raises_the_upper_ends_levels_against_the_lowers_by_eV": {"r2SCAN": 1.01}}, {"relaxed_in": "r2SCAN", "place": "the fourth atomic layer of GaAs", "sort": "in place of As", "height_over_the_boundary_A": -5.1, "neighbours": "4 Ga at 2.44 to 2.61 Å", "replaces_atom": 79, "counts_as_the_interface": true, "energy_eV": {"r2SCAN": 0.48, "HSE06": 0.48}, "electron_barrier_shift_eV": {"r2SCAN": -0.57, "HSE06": -0.68}}, {"relaxed_in": "r2SCAN", "place": "the second atomic layer of GaAs", "sort": "in place of As", "height_over_the_boundary_A": -2.5, "neighbours": "4 Ga at 2.39 to 2.55 Å", "replaces_atom": 101, "counts_as_the_interface": true, "energy_eV": {"r2SCAN": 0.0, "HSE06": 0.0}, "electron_barrier_shift_eV": {"r2SCAN": -0.18, "HSE06": -0.25}}], "change_in_an_electrons_potential_energy": {"about": "In r²SCAN, with the dopant on that lowest site: the median over the other atoms in slices of 4 Å, against the deep atoms of GaAs.", "height_over_the_boundary_A": [-30, -26, -22, -18, -14, -10, -6, -2, 2, 6, 9, 14], "eV": [0.0, 0.0, 0.0, 0.0, 0.0, 0.0, -0.01, 0.01, 0.15, 0.19, 0.18, 0.18]}, "structures": {"about": "Cartesian positions in Å, both relaxed in r²SCAN. The doped one has the lowest site at the interface, and began from PET-MAD's relaxed structure. Atoms count from 1.", "cell": [[8.0141, 0.0, 0.0], [0.0, 8.0141, 0.0], [0.0, 0.0, 60.3954]], "boundary_z": 38.11, "held_atoms": [1, 2, 8, 9, 15, 16, 22, 23, 29, 30, 31, 32, 33, 34, 123, 124, 129, 130, 135, 136, 141, 142, 147, 148, 153, 154, 159, 160, 165, 166], "clean": ["As 1.993 0.056 7.398", "Ga 4.170 4.029 9.005", "As 3.997 6.028 10.418", "Ga 6.000 1.987 11.835", "As 6.000 4.011 13.237", "Ga 8.012 0.005 14.670", "As 8.003 2.008 16.088", "As 1.992 3.876 7.787", "Ga 3.823 0.022 9.005", "As 3.997 2.021 10.418", "Ga 6.000 6.035 11.837", "As 6.000 0.005 13.268", "Ga 7.995 4.012 14.670", "As 8.003 6.015 16.088", "As 6.001 7.883 7.787", "Ga 7.829 4.029 9.005", "As 8.004 6.028 10.418", "Ga 1.993 2.028 11.837", "As 1.993 4.012 13.269", "Ga 3.988 0.005 14.670", "As 3.997 2.009 16.088", "As 6.000 4.062 7.398", "Ga 0.164 0.022 9.005", "As 8.004 2.021 10.418", "Ga 1.993 5.994 11.836", "As 1.993 0.004 13.238", "Ga 4.006 4.012 14.670", "As 3.997 6.016 16.088", "H 1.991 6.561 7.277", "H 1.995 4.652 6.500", "H 1.991 2.508 7.155", "H 6.002 6.514 7.157", "H 6.001 0.644 6.500", "H 6.000 2.554 7.277", "Ga 1.993 6.013 17.504", "As 1.993 0.005 18.920", "Ga 3.997 4.012 20.340", "As 3.995 6.015 21.758", "Ga 6.001 2.008 23.172", "As 6.001 4.011 24.589", "Ga 8.000 0.004 26.012", "As 7.997 2.008 27.430", "Ga 1.994 6.014 28.832", "As 1.994 0.004 30.244", "Ga 3.975 4.011 31.685", "Ga 1.993 2.011 17.505", "As 1.993 4.012 18.924", "Ga 3.995 0.005 20.340", "As 3.995 2.008 21.758", "Ga 6.001 6.015 23.173", "As 6.001 0.004 24.589", "Ga 7.999 4.011 26.012", "As 7.997 6.015 27.430", "Ga 1.994 2.008 28.832", "As 1.994 4.011 30.244", "Ga 3.975 0.004 31.685", "Ga 6.000 6.018 17.506", "As 6.000 0.005 18.926", "Ga 8.004 4.012 20.340", "As 8.006 6.015 21.758", "Ga 1.994 2.008 23.179", "As 1.994 4.011 24.599", "Ga 4.002 0.004 26.012", "As 4.005 2.008 27.430", "Ga 6.001 6.015 28.863", "As 6.001 0.004 30.288", "Ga 0.013 4.011 31.685", "Ga 6.000 2.006 17.506", "As 6.000 4.012 18.922", "Ga 8.006 0.005 20.340", "As 8.006 2.008 21.758", "Ga 1.994 6.015 23.179", "As 1.994 0.004 24.598", "Ga 4.002 4.011 26.012", "As 4.005 6.015 27.430", "Ga 6.001 2.008 28.863", "As 6.001 4.011 30.288", "Ga 0.013 0.004 31.685", "As 3.958 6.014 33.103", "Ga 6.001 2.007 34.446", "As 6.001 4.011 35.834", "Ga 7.901 0.003 37.393", "Pd 1.994 4.010 38.749", "Pd 0.041 4.011 40.828", "Pd 6.001 4.011 42.706", "Pd 7.985 2.007 38.900", "Pd 6.001 2.007 40.862", "Pd 3.982 2.007 42.709", "As 3.958 2.007 33.103", "Ga 6.001 6.014 34.446", "As 6.001 0.004 35.834", "Ga 7.901 4.011 37.393", "Pd 1.994 0.004 38.749", "Pd 0.041 0.004 40.828", "Pd 6.001 0.004 42.706", "Pd 7.985 6.014 38.901", "Pd 6.001 6.014 40.862", "Pd 3.982 6.014 42.709", "As 0.030 6.014 33.103", "Ga 1.994 2.007 34.602", "As 1.994 4.011 36.028", "Ga 4.101 0.003 37.393", "Pd 6.001 4.011 38.994", "Pd 3.948 4.011 40.828", "Pd 1.994 4.011 42.726", "Pd 4.018 2.007 38.900", "Pd 1.994 2.007 40.792", "Pd 0.006 2.007 42.709", "As 0.030 2.007 33.103", "Ga 1.994 6.014 34.602", "As 1.994 0.004 36.028", "Ga 4.101 4.011 37.393", "Pd 6.001 0.004 38.994", "Pd 3.948 0.004 40.828", "Pd 1.994 0.004 42.726", "Pd 4.018 6.014 38.901", "Pd 1.994 6.014 40.792", "Pd 0.006 6.014 42.709", "Pd 8.005 4.010 44.576", "Pd 6.001 4.010 46.434", "Pd 4.000 4.010 48.311", "Pd 1.995 4.010 50.174", "Pd 8.005 4.010 52.024", "Pd 6.000 4.010 53.895", "Pd 6.001 2.007 44.566", "Pd 4.003 2.007 46.442", "Pd 1.994 2.007 48.308", "Pd 8.005 2.006 50.171", "Pd 6.001 2.006 52.024", "Pd 3.997 2.006 53.895", "Pd 8.005 0.003 44.576", "Pd 6.001 0.003 46.434", "Pd 4.000 0.003 48.311", "Pd 1.995 0.003 50.174", "Pd 8.005 0.003 52.024", "Pd 6.000 0.003 53.895", "Pd 6.001 6.014 44.566", "Pd 4.003 6.014 46.442", "Pd 1.994 6.014 48.308", "Pd 8.005 6.014 50.171", "Pd 6.001 6.013 52.024", "Pd 3.997 6.013 53.895", "Pd 3.998 4.010 44.576", "Pd 1.994 4.010 46.443", "Pd 8.003 4.010 48.311", "Pd 6.002 4.010 50.176", "Pd 3.998 4.010 52.024", "Pd 1.993 4.010 53.895", "Pd 1.994 2.007 44.590", "Pd 8.000 2.007 46.442", "Pd 6.002 2.007 48.309", "Pd 3.998 2.006 50.171", "Pd 1.994 2.006 52.024", "Pd 8.004 2.006 53.895", "Pd 3.998 0.003 44.576", "Pd 1.994 0.003 46.443", "Pd 8.003 0.003 48.311", "Pd 6.002 0.003 50.176", "Pd 3.998 0.003 52.024", "Pd 1.993 0.003 53.895", "Pd 1.994 6.014 44.590", "Pd 8.000 6.014 46.442", "Pd 6.002 6.014 48.309", "Pd 3.998 6.014 50.171", "Pd 1.994 6.013 52.024", "Pd 8.004 6.013 53.895"], "doped": ["As 1.993 0.056 7.363", "Ga 4.170 4.029 8.970", "As 3.997 6.028 10.382", "Ga 6.001 1.987 11.799", "As 6.002 4.010 13.201", "Ga 8.015 0.004 14.633", "As 8.008 2.008 16.050", "As 1.992 3.876 7.752", "Ga 3.823 0.022 8.970", "As 3.997 2.021 10.382", "Ga 6.001 6.034 11.801", "As 6.002 0.004 13.232", "Ga 7.997 4.011 14.633", "As 8.008 6.015 16.050", "As 6.001 7.883 7.752", "Ga 7.829 4.029 8.970", "As 8.004 6.028 10.382", "Ga 1.994 2.027 11.801", "As 1.995 4.011 13.232", "Ga 3.990 0.004 14.633", "As 4.000 2.008 16.050", "As 6.000 4.062 7.363", "Ga 0.164 0.022 8.970", "As 8.004 2.021 10.382", "Ga 1.994 5.994 11.799", "As 1.995 0.003 13.200", "Ga 4.008 4.011 14.633", "As 4.000 6.015 16.050", "H 1.991 6.561 7.242", "H 1.995 4.652 6.465", "H 1.991 2.508 7.120", "H 6.002 6.514 7.122", "H 6.001 0.644 6.465", "H 6.000 2.554 7.242", "Ga 1.997 6.012 17.468", "As 1.999 0.003 18.884", "Ga 4.005 4.010 20.301", "As 4.006 6.012 21.719", "Ga 6.008 2.006 23.141", "As 6.009 4.009 24.561", "Ga 8.020 0.002 25.969", "As 8.022 2.002 27.390", "Ga 2.003 6.014 28.825", "As 2.002 0.001 30.255", "Ga 4.034 4.009 31.631", "Ga 1.997 2.009 17.468", "As 1.999 4.010 18.887", "Ga 4.003 0.002 20.303", "As 4.006 2.007 21.719", "Ga 6.008 6.012 23.141", "As 6.009 0.002 24.558", "Ga 8.017 4.008 25.975", "As 8.022 6.015 27.389", "Ga 2.003 2.003 28.826", "As 2.001 4.009 30.246", "Ga 4.025 0.002 31.658", "Ga 6.004 6.017 17.467", "As 6.006 0.003 18.886", "Ga 8.007 4.010 20.301", "As 8.009 6.012 21.719", "Ga 2.001 2.007 23.133", "As 2.002 4.009 24.552", "Ga 3.999 0.002 25.969", "As 3.998 2.002 27.390", "Ga 6.010 6.019 28.789", "As 6.009 0.001 30.215", "Ga -0.034 4.009 31.630", "Ga 6.004 2.004 17.466", "As 6.006 4.010 18.881", "Ga 8.010 0.003 20.303", "As 8.009 2.007 21.719", "Ga 2.001 6.011 23.133", "As 2.002 0.002 24.546", "Ga 4.002 4.008 25.975", "As 3.998 6.015 27.389", "Ga 6.010 1.998 28.790", "As 6.008 4.009 30.185", "Ga -0.022 0.002 31.659", "As 4.064 5.998 33.064", "Ga 6.004 2.009 34.607", "As 6.006 4.010 36.030", "Ga 8.137 0.003 37.380", "Pd 1.996 4.012 39.050", "Pd -0.073 4.010 40.820", "Pd 6.002 4.010 42.722", "Pd 8.036 2.007 38.875", "Pd 6.002 2.007 40.773", "Pd 4.016 2.007 42.708", "As 4.063 2.019 33.063", "Ga 6.005 6.009 34.607", "As 6.004 0.002 36.020", "Ga 8.179 4.011 37.413", "Pd 1.996 0.002 39.020", "Pd -0.072 0.004 40.814", "Pd 6.002 0.004 42.717", "Pd 8.033 6.014 38.876", "Pd 6.002 6.015 40.775", "Pd 4.016 6.015 42.708", "As -0.066 5.998 33.064", "Ga 1.999 2.001 34.349", "S 1.999 4.009 35.638", "Ga 3.869 0.004 37.379", "Pd 6.002 4.010 38.717", "Pd 4.064 4.011 40.820", "Pd 1.995 4.011 42.695", "Pd 3.970 2.008 38.874", "Pd 1.996 1.998 40.864", "Pd -0.025 2.007 42.708", "As -0.067 2.020 33.063", "Ga 2.000 6.017 34.351", "As 1.996 0.003 35.778", "Ga 3.828 4.012 37.410", "Pd 6.002 0.004 38.718", "Pd 4.063 0.005 40.814", "Pd 1.995 0.004 42.705", "Pd 3.971 6.015 38.875", "Pd 1.996 6.024 40.866", "Pd -0.026 6.015 42.708", "Pd 8.004 4.010 44.574", "Pd 6.002 4.010 46.444", "Pd 3.996 4.010 48.311", "Pd 1.995 4.010 50.176", "Pd 8.005 4.010 52.024", "Pd 6.000 4.010 53.895", "Pd 6.002 2.005 44.588", "Pd 3.992 2.007 46.441", "Pd 1.995 2.007 48.310", "Pd 8.006 2.007 50.172", "Pd 6.001 2.006 52.024", "Pd 3.997 2.006 53.895", "Pd 8.001 0.004 44.575", "Pd 6.002 0.003 46.445", "Pd 3.997 0.003 48.311", "Pd 1.995 0.003 50.176", "Pd 8.005 0.003 52.024", "Pd 6.000 0.003 53.895", "Pd 6.002 6.016 44.587", "Pd 3.992 6.013 46.441", "Pd 1.995 6.014 48.310", "Pd 8.005 6.013 50.172", "Pd 6.001 6.013 52.024", "Pd 3.997 6.013 53.895", "Pd 4.000 4.010 44.574", "Pd 1.995 4.010 46.431", "Pd 8.008 4.010 48.311", "Pd 6.002 4.010 50.173", "Pd 3.998 4.010 52.024", "Pd 1.993 4.010 53.895", "Pd 1.995 2.007 44.562", "Pd 8.012 2.008 46.441", "Pd 6.002 2.007 48.309", "Pd 3.997 2.007 50.172", "Pd 1.994 2.006 52.024", "Pd 8.004 2.006 53.895", "Pd 4.003 0.004 44.575", "Pd 1.995 0.003 46.434", "Pd 8.007 0.003 48.311", "Pd 6.002 0.003 50.174", "Pd 3.998 0.003 52.024", "Pd 1.993 0.003 53.895", "Pd 1.995 6.014 44.561", "Pd 8.012 6.013 46.440", "Pd 6.002 6.014 48.309", "Pd 3.998 6.013 50.172", "Pd 1.994 6.013 52.024", "Pd 8.004 6.013 53.895"]}, "notes_on_the_results": {"warnings": ["On some of the other sites r²SCAN's Fermi level reaches a band edge, which limits their shifts.", "In r²SCAN a site about halfway to the interior of GaAs differs from the like site there by −0.21 eV, so that reference depends on its depth or its neighbours."]}, "run_times": ["r²SCAN relaxation in our DFT code, 15 runs (166 atoms): 561 to 1,447 s each on 16 vCPUs (AMD EPYC).", "search of the dopant's sites with the learned potential PET-MAD (166 atoms): 265 s on 16 vCPUs (AMD EPYC).", "r²SCAN single point in our DFT code, 10 runs (166 to 332 atoms): 336 to 1,041 s each on 32 vCPUs (AMD EPYC).", "HSE06 single point in our DFT code, 8 runs (166 atoms): 485 to 614 s each on 32 vCPUs (AMD EPYC).", "r²SCAN single point in our DFT code, 8 runs (166 atoms): 142 to 228 s each on 16 vCPUs (AMD EPYC).", "r²SCAN relaxation in our DFT code, 3 runs (332 atoms): 646 to 1,012 s each on 32 vCPUs (AMD EPYC).", "run in our DFT code that needed a larger machine (332 atoms): 347 s on 32 vCPUs (AMD EPYC).", "run in our DFT code that needed a larger machine (332 atoms): 248 s on 60 vCPUs (AMD EPYC).", "r²SCAN single point in our DFT code (332 atoms): 554 s on 60 vCPUs (AMD EPYC).", "r²SCAN band edges of a bulk crystal in our DFT code, 2 runs (2 atoms): 5 to 7 s each on 16 vCPUs (AMD EPYC).", "HSE06 band edges of a bulk crystal in our DFT code (2 atoms): 8 s on 16 vCPUs (AMD EPYC)."]}